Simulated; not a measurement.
{"formula": "Ba2MgB6O12", "space_group": "R-3", "property": "point defect", "of": {"defect": "Ba on Mg's site"}, "method": {"name": "DD-RSH-CAM supercell at one k-point, with the atoms held where r²SCAN left them after a search in PBEsol, and corrected for its size", "program": "VASP 6.6.1, with our DFT code for the band gap and the permittivities, and pydefect 0.10.1 for the correction"}, "notes": ["Charges from +2 to −4 were calculated, in a supercell of 84 atoms whose images lie 9.9 Å apart. There, at one mean-value k-point, away from Γ, VASP relaxed 23 defect structures with PBEsol, and then, with r²SCAN, the best at each charge that the defect held. A relaxation stops, often at its first step in the second functional, once it is predicted to gain under 4 meV more in the first or 8 meV in the second, and that gain is counted. One that runs out of steps may have up to 50 meV left. The size correction (after Kumagai and Oba) uses a static permittivity of 6.5 to 7.8 by axis.", "The remaining notes are on the crystal's structure and ground state.", "The gap in r²SCAN is typically 20 to 30% too narrow, by our tests."], "caution": "Some of these results are doubtful; see the notes after them.", "structure": {"cell": {"a": 7.079, "c": 16.611}, "sites": [["Ba", "6c", 0, 0, 0.2114], ["Mg", "3a", 0, 0, 0], ["B", "18f", 0.0563, 0.2245, 0.5885], ["O", "18f", 0.005, 0.7674, 0.0794], ["O", "18f", 0.0534, 0.2153, 0.4113]], "relaxed_in": "r²SCAN", "starting_structure": "a measured one from the Crystallography Open Database"}, "values": {"host_band_gap_eV": 9.47, "stable_charges": null, "transition_levels": [{"charges": "+1/0", "above_valence_band_eV": null, "below_conduction_band_eV": null}, {"charges": "0/-2", "above_valence_band_eV": 8.28, "below_conduction_band_eV": 1.2}, {"charges": "-2/-4", "above_valence_band_eV": 8.86, "below_conduction_band_eV": 0.61}]}, "ground_state": {"method": "r²SCAN", "program": "our DFT code", "energy_above_hull_meV_per_atom": 0, "magnetic_order": "none"}, "notes_on_the_results": {"notes": ["VASP then ran DD-RSH-CAM on six of the defect's structures and on the perfect cell, with the atoms held. Those are the states that were stable in r²SCAN or might become so, and the hybrid hasn't tested any other charge. The valence-band top is the perfect cell's highest level, moved by r²SCAN's step from its k-point to the true top, and the gap of 9.5 eV is DD-RSH-CAM's by our DFT code. DD-RSH-CAM's share of exact exchange falls from 100% at short range to 35% at long range, which is the inverse of the crystal's electronic permittivity, and is half way between at 0.3 Å.", "The study in r²SCAN has these doubts. A hole traps itself beside it by 0.71 eV, and in the perfect crystal by 0.90 eV, so the defect hardly binds it, and the energy and levels at a charge of +1 aren't counted. The hybrid ran only on its structures, so a level beside a charge of +1 isn't settled here either.", "As the Fermi level rises through the gap, the defect's charge seems to go from +1 to 0, then −2, then −4. (+1/0) isn't settled, and came out 1.53 eV above the valence-band top and 7.95 eV below the conduction-band bottom. (0/−2) lies 8.28 eV above the valence-band top and 1.20 eV below the conduction-band bottom. It takes more than one electron at once, but there the charge −1 lies 0.04 eV higher, so near that a negative U isn't shown. (−2/−4) lies 8.86 eV above the valence-band top and 0.61 eV below the conduction-band bottom. It takes more than one electron at once (negative U), and there the charge −3 lies 0.11 eV higher.", "Counting from the valence-band top, the study from r²SCAN's energies, in HSE06's gap of 7.2 eV, has (+1/0) at 0.71 eV; (0/−2) at 6.42 eV; (−2/−4) at 7.05 eV. That puts (+1/0) 6.48 eV, (0/−2) 0.77 eV and (−2/−4) 0.15 eV below HSE06's conduction-band bottom. That study's energy at a charge of +1 isn't plain r²SCAN's, whose self-interaction tends to spread a carrier. The trapped hole's energy is taken from its orbital, as calculated in the same structure without that carrier. Not all of that study's levels are settled.", "At a charge of 0, it has 6 O at 2.60 Å, where Mg had 6 O at 2.12 Å. At a charge of +1, with one unpaired electron and 86% of the atoms' spin on one O, it has 6 O at 2.52 to 2.72 Å and 1 B at 3.07 Å, where Mg had 6 O at 2.12 Å and 1 B at 3.03 Å, and lies 0.3 Å off the site, and 3 O atoms have moved 0.6 to 0.7 Å away from the defect's site. At a charge of −2, it has 6 O at 2.47 to 2.67 Å, where Mg had 6 O at 2.12 Å, and lies 0.3 Å off the site, and one O atom has moved 1.3 Å away from the defect's site. At a charge of −4, it has 6 O at 2.47 to 2.69 Å, where Mg had 6 O at 2.12 Å, and lies 0.4 Å off the site, and 2 O atoms have moved 1.3 to 1.4 Å away from the defect's site.", "At a charge of +1, DD-RSH-CAM leaves a force of 1.4 eV/Å, net of any in the perfect cell, on an atom, so that state might gain up to some tenths of an eV by relaxing. With self-interaction taken out, the study in r²SCAN traps a hole 0.71 eV from the valence-band top, at a charge of +1. Methods can differ by half an eV or more on such a carrier, even on one structure.", "An electron that might trap itself beside it wasn't sought. This Ba has its usual valence at a charge of 0, so at −2 and −4 the last electrons may be trapped on the host's atoms beside it. Only the nearest neighbours are listed, so longer bonds may be left out.", "In the study in r²SCAN, the last electron at a charge of −2 and −4 is bound hardly more deeply, if at all, than one that traps itself in the perfect crystal, which gains 1.02 eV with its self-interaction avoided. So it may belong or pass to the host, and those charges may not be stable. In our tests on nine oxides of Zn, Cd or main-group metals, DD-RSH-CAM's gap was always wider than the measured one, by 0.7 eV on average. So this gap may be too wide, and levels may lie nearer one edge or both than is given."], "on_the_method": {"known_error": "This sort of defect wasn't checked systematically, but donors' levels deeper than 0.1 eV were 0.4 eV from measured ones on average, and anion vacancies' 0.2 eV."}}, "run_times": {"this_property": ["Our DFT code, r²SCAN DFPT permittivity and Born charges with their ground state (21 atoms, 50 k-points, further k-points of its own for the field's response): 9 s on 16 vCPUs (AMD EPYC).", "Our DFT code, RPA@r²SCAN dielectric matrix at one q-point with its ground state (21 atoms, 4 k-points, 1,002 empty bands, 150 eV screening cutoff): 28 s on 16 vCPUs (Intel Xeon).", "Our DFT code, DD-RSH-CAM single point (21 atoms, 3×3×3 k-mesh): 28 s on 16 vCPUs (Intel Xeon).", "Our DFT code, DD-RSH-CAM's screened stand-in single point with band energies (21 atoms, 3×3×3 k-mesh, bands at 2 k-points): 33 s on 16 vCPUs (AMD EPYC).", "Our DFT code, r²SCAN single point (21 atoms, 50 k-points): 8 s on 4 vCPUs (AMD EPYC).", "Our DFT code, HSE06 single point with band energies (21 atoms, 3×3×3 k-mesh, bands at 2 k-points): 46 s on 16 vCPUs (AMD EPYC).", "Our DFT code, r²SCAN single point with band energies (21 atoms, 80 k-points, bands at 4 k-points): 15 s on 4 vCPUs (AMD EPYC).", "Our DFT code, r²SCAN DFPT Γ-point phonons, permittivity and Born charges with their ground state (21 atoms, 50 k-points, further k-points of its own for the field's response): 28 s on 16 vCPUs (AMD EPYC).", "pydefect, finite-size charge corrections, 34 runs: 2 to 10 s each on 4 vCPUs, summing to 1.8 min.", "Its runs, timed or not, include those on the perfect crystal, and the semilocal search for the defect's structures."]}}